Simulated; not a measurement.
{"conductor": "NiAl (CsCl type)", "boundary": "Σ3 (110)/(114)[1-10] asymmetric tilt boundary", "disorientation_deg": 60.0, "series": ["The resistance of grain boundaries in NiAl (CsCl type): the misorientation of the (111) twin, on other planes through [1-10]", "The resistance of the Σ3 (110)/(114)[1-10] asymmetric tilt boundary in cubic conductors"], "method": "Landauer transmission at zero bias between two semi-infinite perfect crystals, from plane-wave PAW DFT in our DFT code, in r²SCAN, PBEsol and LAK (the meta-GGA of Lebeda, Aschebrock and Kümmel), all on one structure. The junction's potential comes from a slab of 142 atoms, with about 15 Å or more of each crystal, k-points that span 38 Å or more, a Gaussian smearing of 0.1 eV and no search for lower electronic states. The program then solved that slab again with Fermi–Dirac occupations at 300 K, on k-points that it chose for an error of 1% in the resistance (144 inequivalent ones in r²SCAN, where the table of runs counts the first run's). Each crystal's potential comes from a bulk run of its own. The plane waves fade out smoothly around 480 eV in r²SCAN, 360 eV in PBEsol and 570 eV in LAK. The conductance per area, G, is averaged over the electrons' energies at 300 K, with the atoms at rest, and is summed over 478 inequivalent k-points in r²SCAN, which the program refined. With G₁ and G₂ the perfect crystals' ballistic conductances, the specific resistance is 1/G − (1/G₁ + 1/G₂)/2, a formula that takes the arriving electrons' directions to be randomised. 1 fΩ m² is 10⁻¹⁵ Ω m².", "structure_found_by": "The clean boundary is flat, ordered and at 0 K. 2,554 trials on interatomic potentials, ranked by the learned potential PET-MAD, proposed its forms, at the crystal's own composition. r²SCAN relaxed the best in a periodic bicrystal, whose boundaries are about 14 Å apart, and this is the lowest that ended soundly, or the simplest that ties with it. It was then set between two perfect crystals at r²SCAN's lattice, which were held at the offset of that bicrystal's grains, and r²SCAN relaxed the 19 Å between them again, in a slab with about 7 Å or more of each.", "tests": "On 15 ordered grain boundaries in 11 conductors, 25 Å of each crystal in the slab changed the resistance by at most 0.5%. Relaxing a region about 10 Å thicker around each of those boundaries changed its resistance by at most 2%. As a second code, SIESTA with TBtrans repeated 200 of our smaller ordered boundaries in PBEsol, on the same structures and by the same formula. Of those, 95 had a guest, and 183 were drawn at random. It gave no result on 2 more. Our DFT code's whole resistance differed from SIESTA's by a median 1.3%, and by at most 20%.", "lab_check": "We found no usable measurement of the resistance of a boundary or fault in such a compound. On elemental metals' clean boundaries this method missed its lab check, as in earlier studies, since real polycrystals resisted up to several times as much.", "results": {"r²SCAN": {"specific_resistance_fOhm_m2": 0.732, "conductance_per_fOhm_m2": 0.5823, "perfect_crystal's_ballistic_conductance_per_fOhm_m2": {"lower grain": 1.03, "upper grain": 1.0}, "percent_of_channels_reflected": {"lower grain": 43.4, "upper grain": 41.9}, "percent_that_must_reflect_for_want_of_a_channel_at_the_same_wavevector_of_this_cell": {"lower grain": 15.0, "upper grain": 13.0}, "program's_estimate_of_the_k_sum's_error_in_the_conductance_percent": 0.6}, "PBEsol": {"specific_resistance_fOhm_m2": 0.704, "conductance_per_fOhm_m2": 0.5935, "perfect_crystal's_ballistic_conductance_per_fOhm_m2": {"lower grain": 1.03, "upper grain": 1.01}, "percent_of_channels_reflected": {"lower grain": 42.6, "upper grain": 41.1}, "percent_that_must_reflect_for_want_of_a_channel_at_the_same_wavevector_of_this_cell": {"lower grain": 15.0, "upper grain": 13.0}, "program's_estimate_of_the_k_sum's_error_in_the_conductance_percent": 0.7}, "LAK": {"specific_resistance_fOhm_m2": 0.764, "conductance_per_fOhm_m2": 0.5713, "perfect_crystal's_ballistic_conductance_per_fOhm_m2": {"lower grain": 1.03, "upper grain": 1.0}, "percent_of_channels_reflected": {"lower grain": 44.4, "upper grain": 42.9}, "percent_that_must_reflect_for_want_of_a_channel_at_the_same_wavevector_of_this_cell": {"lower grain": 15.0, "upper grain": 13.0}, "program's_estimate_of_the_k_sum's_error_in_the_conductance_percent": 0.6}}, "range_across_methods_as_percent_of_their_mean": 8.2, "resistivity_that_one_such_boundary_across_a_line_every_10_nm_would_add_uOhm_cm": {"r²SCAN": 7.32, "PBEsol": 7.04, "LAK": 7.64}, "copper_calculated_likewise": {"boundary": "Σ5 (210)[001] symmetric tilt boundary", "specific_resistance_fOhm_m2": {"r²SCAN": 0.142, "PBEsol": 0.14, "LAK": 0.146}, "this_boundary's_over_that": {"r²SCAN": 5.2, "PBEsol": 5.0, "LAK": 5.2}}, "the_boundary": {"about": "In r²SCAN, for the clean boundary in the periodic bicrystal. A bond joins unlike atoms within 3.1 Å. An atom is disturbed if its neighbours lie, as a root mean square, over a tenth of the shortest bond from their places in either grain.", "lattice_constants_A": [2.864, 2.864, 2.864], "energy_J_m2": 0.827, "excess_volume_A3_per_A2": 0.3, "repeat's_area_A2": 34.8, "the_boundary's_plane_is": "no mirror or glide plane", "disturbed_atoms_per_nm2": 43.1, "net_bonds_missing_per_nm2": 14.4, "shortest_distances_A": {"bicrystal": {"Al–Al": 2.6, "Al–Ni": 2.34, "Ni–Ni": 2.39}, "bulk": {"Al–Al": 2.86, "Al–Ni": 2.48, "Ni–Ni": 2.86}}}, "its_electrons": {"method": "r²SCAN", "percent_reflected_at_0.15_eV_below_the_Fermi_level_at_it_and_0.15_eV_above": [42, 43, 43]}, "structure": {"repeat_in_the_plane_A": [[4.05, 0.0, 0.0], [0.0, 8.5913, 0.0]], "lower_crystal": {"fills_the_heights_below_A": 4.918, "vectors_A": [[0.0, -2.8638, 0.0], [4.05, 0.0, 0.0], [-2.025, 0.0, 2.025]], "atoms_A": [["Ni", 1.012, 7.159, 5.93], ["Al", 1.012, 5.728, 7.955]]}, "atoms_between_A": [["Al", 3.037, 5.729, 5.935], ["Al", 3.037, 2.869, 5.932], ["Al", 3.037, -0.001, 5.936], ["Ni", 1.012, 7.162, 5.922], ["Ni", 1.012, 4.296, 5.928], ["Ni", 1.012, 1.435, 5.93], ["Ni", 3.037, 1.447, 7.944], ["Al", 1.012, 5.73, 7.955], ["Al", 1.012, 0.001, 7.96], ["Ni", 3.037, 4.294, 7.962], ["Ni", 3.037, 7.158, 7.964], ["Al", 1.012, 2.871, 7.975], ["Al", 3.037, 0.019, 9.938], ["Al", 3.037, 5.727, 9.97], ["Al", 3.037, 2.864, 9.992], ["Ni", 1.012, 1.429, 10.002], ["Ni", 1.012, 7.142, 10.016], ["Ni", 1.012, 4.332, 10.011], ["Ni", 3.037, 7.218, 11.86], ["Ni", 3.037, 4.326, 11.939], ["Al", 1.012, 2.909, 11.984], ["Ni", 3.037, 1.353, 12.012], ["Al", 1.012, 8.548, 12.049], ["Al", 1.012, 5.753, 12.219], ["Ni", 3.037, 5.846, 13.856], ["Ni", 1.012, 1.489, 13.873], ["Al", 3.037, 2.797, 13.909], ["Al", 3.037, 8.434, 14.173], ["Ni", 1.012, 4.14, 14.261], ["Al", 1.012, 6.471, 14.989], ["Al", 3.037, 4.567, 15.812], ["Ni", 1.012, 0.106, 15.826], ["Al", 1.012, 2.568, 16.18], ["Ni", 3.037, 6.971, 16.322], ["Al", 3.037, 0.743, 16.974], ["Ni", 1.012, 4.962, 17.062], ["Ni", 3.037, 3.073, 17.727], ["Al", 1.012, 7.343, 17.747], ["Ni", 1.012, 1.201, 18.32], ["Al", 3.037, 5.482, 18.399], ["Ni", 3.037, 7.87, 19.032], ["Al", 1.012, 3.555, 19.049], ["Al", 3.037, 1.644, 19.725], ["Ni", 1.012, 5.932, 19.741], ["Al", 1.012, 8.341, 20.391], ["Ni", 3.037, 4.033, 20.401], ["Al", 3.037, 6.435, 21.076], ["Ni", 1.012, 2.131, 21.06], ["Al", 1.012, 4.518, 21.76], ["Ni", 3.037, 0.227, 21.757], ["Al", 3.037, 2.611, 22.428], ["Ni", 1.012, 6.913, 22.431], ["Al", 1.012, 0.708, 23.097], ["Ni", 3.037, 5.002, 23.109], ["Al", 3.037, 7.39, 23.776], ["Ni", 1.012, 3.091, 23.781]], "upper_crystal": {"fills_the_heights_above_A": 24.117, "vectors_A": [[-4.05, 0.0, 0.0], [0.0, -8.5913, 0.0], [2.025, -1.9092, 0.675]], "atoms_A": [["Ni", 3.037, 7.868, 19.055], ["Al", 3.037, 6.436, 21.08]]}}, "run_times": ["r²SCAN relaxation between two leads, in our DFT code (94 atoms): 9 s on one H200.", "r²SCAN transmission in our DFT code (142 atoms): 212 s on one H200.", "PBEsol transmission in our DFT code (142 atoms): 167 s on one H200.", "LAK transmission in our DFT code (142 atoms): 358 s on one H200."]}